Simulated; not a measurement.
{"material": "amorphous Al₆₁Ba₃₄Si₅ oxynitride with 49% N", "family": "amorphous high-κ oxides", "design": {"base": "Al", "second": "Ba", "second_percent": 34, "third": "Si", "third_percent": 5, "fourth": null, "fourth_percent": 0, "nitrogen": 49}, "nominal_atomic_percent": {"Al": 29.21, "Ba": 16.28, "N": 25.54, "O": 26.58, "Si": 2.39}, "method": "One cell of this glass, which learned potentials quenched from the melt and DFT then relaxed. One cell's values scatter about the glass's. Springs kept the hot anions from pairing. So fast a quench leaves more disorder than a real glass has, and the composition may really crystallise or unmix. VASP then calculated the cells in r²SCAN+rVV10 at one k-point, without spin. A cell counts as relaxed if no force is over 0.15 eV/Å. A learned potential proposes how the ions follow a strain or a field, and directions in which it slides are pinned. That can leave one cell's modulus a fifth too high. The moduli are Voigt's averages, an upper bound. Neighbours are counted within 1.32 times the cation's usual distance to its three nearest anions, and their means are over the cations. The mean bond length averages each kind of bond's median. The formation energy is from the elements' crystals and molecules, whose runs had their own cutoff and k-meshes, with no correction. The electrons' responses are plain r²SCAN's. The spectrum is of independent electrons on a finer mesh, with the empty bands raised by HSE06's shift. Tauc's line is fitted where α is 30,000 to 200,000 per cm, and no gap is given where it ends well below the cells' lowest transitions. The index is at 633 nm, from ε∞ in a finite field, with that spectrum's dispersion.", "check_against_measurements": {"summary": "Against measurements on dense films and bulk glasses of oxides and oxynitrides, this method's mean error, and its root-mean-square error in a change, were: density 1% low and 5% (45 cases); Young's modulus 18% low and 21% (29 cases); index 1% high and 3% (34 cases); dielectric constant κ 3% low and 37% (76 cases); Tauc gap 13% low and 23% (31 cases, and 1 with no value). Over amorphous materials of all sorts, they were 1% high and 2% for 50 bond lengths, and 1% high and 13% for 53 coordination numbers. No formation energy or thermal conductivity was compared.", "properties": {"density": {"bar": "met", "least_change_taken_as_resolved": "12%"}, "Young's modulus": {"bar": "missed, with an error in a change of 21% (23% among films), against a bar of 11% and 64% for predicting no change", "least_change_taken_as_resolved": "26%"}, "refractive index": {"bar": "missed, with an error in a change of 4.1% among films, against a bar of 3.5% and 19% for predicting no change", "least_change_taken_as_resolved": "7%"}, "dielectric constant κ": {"bar": "missed, with an error in a change of 37% (45% among films), against a bar of 15% and 90% for predicting no change", "least_change_taken_as_resolved": "57%"}, "Tauc gap": {"bar": "missed, with an error in a change of 23%, against a bar of 9% and 39% for predicting no change", "least_change_taken_as_resolved": "26%"}, "mean bond length": {"bar": "missed, with an error in a change of 2.7% among films, against a bar of 2% and 22% for predicting no change", "least_change_taken_as_resolved": "4%"}, "mean coordination number": {"bar": "missed, with an error in a change of 13% (15% among films), against a bar of 10% and 69% for predicting no change", "least_change_taken_as_resolved": "17%"}}}, "atoms_in_the_cell": {"Al": 29, "Ba": 16, "N": 25, "O": 26, "Si": 2}, "density_g_per_cm3": 4.082, "youngs_modulus_gpa": 86.656, "mean_coordination": 5.021, "mean_bond_length_angstrom": 2.324, "formation_energy_ev_per_atom": -2.184, "bulk_modulus_gpa": 70.486, "shear_modulus_gpa": 33.455, "failures": [], "structure_from_the_learned_potential": {"cubic_cell_side_angstrom": 11.59, "positions_angstrom": {"Al": [[1.303, 6.101, 0.049], [1.839, 1.154, 11.055], [11.563, 6.543, 9.48], [3.479, 7.991, 4.642], [3.442, 11.223, 0.821], [3.912, 7.922, 1.234], [7.088, 8.225, 0.451], [9.82, 5.895, 11.129], [4.046, 3.048, 7.759], [8.923, 9.945, 5.065], [4.826, 9.579, 10.323], [5.153, 1.443, 0.877], [1.265, 1.389, 8.269], [1.396, 8.654, 3.373], [8.129, 1.391, 5.196], [7.095, 5.762, 10.929], [8.018, 7.94, 6.185], [6.237, 4.284, 9.158], [6.392, 7.552, 3.495], [8.358, 5.641, 8.234], [6.134, 7.87, 8.883], [6.988, 2.475, 7.216], [7.483, 10.734, 11.06], [5.083, 0.933, 9.864], [1.772, 6.101, 3.044], [10.633, 0.593, 3.816], [1.058, 11.046, 5.162], [1.236, 3.933, 8.337], [11.588, 3.55, 10.444]], "Ba": [[7.073, 4.157, 2.194], [11.523, 3.206, 2.054], [8.506, 2.245, 10.294], [2.607, 10.021, 7.758], [3.412, 2.169, 3.853], [3.03, 6.492, 8.527], [9.878, 8.134, 2.168], [1.171, 9.341, 11.083], [10.303, 11.47, 7.835], [6.562, 10.76, 7.273], [6.304, 10.435, 2.818], [5.779, 5.5, 6.021], [11.47, 7.43, 6.161], [3.516, 3.938, 11.278], [10.222, 3.671, 6.544], [9.238, 8.637, 9.406]], "N": [[8.023, 8.426, 4.312], [1.112, 4.906, 6.79], [3.765, 1.183, 11.196], [2.871, 7.634, 2.824], [6.652, 9.063, 10.334], [0.958, 0.585, 3.671], [5.785, 7.829, 1.679], [1.655, 11.539, 0.882], [9.058, 9.353, 6.81], [3.181, 6.558, 5.761], [8.291, 6.707, 0.309], [1.102, 5.105, 9.922], [11.308, 7.043, 11.36], [6.507, 4.082, 10.994], [1.135, 0.308, 6.759], [3.813, 9.551, 0.24], [9.851, 5.966, 9.217], [6.824, 6.24, 9.194], [5.555, 1.965, 8.289], [6.431, 0.648, 11.333], [7.691, 3.931, 8.013], [2.529, 2.651, 8.553], [11.376, 2.713, 8.718], [1.05, 2.663, 11.581], [1.968, 9.394, 4.982]], "O": [[1.382, 5.245, 1.568], [6.536, 8.146, 7.192], [9.62, 1.909, 4.393], [8.344, 1.288, 6.986], [4.627, 4.552, 8.531], [5.162, 8.465, 4.469], [8.634, 6.336, 6.618], [4.447, 8.361, 9.064], [10.158, 4.148, 11.465], [10.556, 10.693, 4.781], [3.629, 3.771, 6.066], [6.548, 5.852, 3.768], [5.009, 2.889, 1.854], [0.475, 9.687, 2.293], [2.026, 4.677, 4.12], [6.795, 2.529, 5.392], [10.628, 0.323, 2.05], [0.377, 7.155, 3.586], [2.897, 6.91, 0.016], [4.435, 0.302, 2.127], [0.646, 7.962, 8.645], [1.329, 0.162, 9.605], [8.764, 11.147, 9.929], [8.003, 9.722, 0.901], [7.824, 11.338, 4.72], [4.712, 10.94, 9.169]], "Si": [[2.448, 5.013, 5.722], [0.624, 11.362, 2.154]]}}, "structure_relaxed_by_dft": {"cubic_cell_side_angstrom": 11.564, "positions_angstrom": {"Al": [[1.295, 6.088, 0.044], [1.824, 1.152, 11.02], [11.545, 6.516, 9.446], [3.476, 7.943, 4.624], [3.434, 11.216, 0.833], [3.927, 7.878, 1.233], [7.094, 8.241, 0.447], [9.804, 5.894, 11.104], [4.04, 3.025, 7.739], [8.89, 9.907, 5.061], [4.819, 9.555, 10.335], [5.134, 1.46, 0.88], [1.263, 1.382, 8.246], [1.413, 8.622, 3.35], [8.095, 1.393, 5.175], [7.048, 5.788, 10.976], [7.989, 7.918, 6.178], [6.235, 4.367, 9.159], [6.425, 7.469, 3.455], [8.336, 5.649, 8.223], [6.125, 7.869, 8.881], [6.949, 2.49, 7.19], [7.437, 10.746, 11.031], [5.042, 0.944, 9.838], [1.765, 6.074, 3.032], [10.59, 0.567, 3.783], [1.111, 11.026, 5.124], [1.222, 3.913, 8.324], [11.556, 3.534, 10.436]], "Ba": [[7.123, 4.041, 2.203], [11.476, 3.203, 2.071], [8.483, 2.268, 10.23], [2.629, 9.977, 7.72], [3.398, 2.206, 3.826], [3.021, 6.462, 8.504], [9.862, 8.18, 2.161], [1.251, 9.284, 11.051], [10.298, 11.447, 7.786], [6.646, 10.768, 7.409], [6.233, 10.379, 2.866], [5.744, 5.523, 5.99], [11.422, 7.413, 6.139], [3.499, 3.948, 11.284], [10.168, 3.68, 6.532], [9.293, 8.652, 9.461]], "N": [[8.01, 8.395, 4.295], [1.078, 4.876, 6.777], [3.744, 1.193, 11.182], [2.876, 7.589, 2.812], [6.646, 9.068, 10.314], [0.935, 0.576, 3.643], [5.8, 7.763, 1.651], [1.648, 11.505, 0.856], [9.057, 9.307, 6.805], [3.134, 6.536, 5.753], [8.302, 6.75, 0.287], [1.105, 5.08, 9.906], [11.292, 7.046, 11.315], [6.494, 4.097, 10.987], [1.144, 0.3, 6.729], [3.843, 9.536, 0.299], [9.833, 5.967, 9.185], [6.82, 6.248, 9.216], [5.518, 1.898, 8.213], [6.403, 0.68, 11.31], [7.645, 3.943, 8.003], [2.525, 2.639, 8.55], [11.342, 2.699, 8.706], [1.034, 2.651, 0.022], [2.014, 9.373, 4.942]], "O": [[1.389, 5.219, 1.553], [6.506, 8.136, 7.185], [9.57, 1.896, 4.33], [8.35, 1.349, 6.96], [4.635, 4.526, 8.503], [5.175, 8.326, 4.441], [8.585, 6.301, 6.585], [4.429, 8.319, 9.102], [10.129, 4.155, 11.452], [10.5, 10.642, 4.735], [3.606, 3.767, 6.061], [6.617, 5.773, 3.742], [4.982, 2.914, 1.85], [0.503, 9.651, 2.266], [2.004, 4.647, 4.107], [6.759, 2.537, 5.363], [10.589, 0.298, 2.013], [0.374, 7.136, 3.567], [2.89, 6.902, 11.564], [4.415, 0.335, 2.14], [0.655, 7.94, 8.611], [1.306, 0.154, 9.576], [8.624, 11.157, 9.797], [7.985, 9.752, 0.895], [7.769, 11.298, 4.764], [4.676, 10.907, 9.188]], "Si": [[2.414, 4.989, 5.714], [0.62, 11.331, 2.125]]}}, "run_times": ["melt and quench on the learned potential PET-MAD-S 1.6 (with VASP's single points, to correct its pressure), 6 runs (98 to 103 atoms): 6,532 to 7,240 s each on 4 vCPUs (AMD EPYC).", "r²SCAN+rVV10 relaxation in VASP, 6 runs (98 to 103 atoms): 420 to 907 s each on 16 vCPUs (AMD EPYC, Intel Xeon).", "r²SCAN response to a field in VASP, 4 runs (98 to 103 atoms): 871 to 1,364 s each on 16 vCPUs (AMD EPYC, Intel Xeon).", "r²SCAN+rVV10 force constants in VASP, 4 runs (98 to 103 atoms): 489 to 737 s each on 16 vCPUs (AMD EPYC, Intel Xeon).", "r²SCAN+rVV10 elastic constants in VASP, 6 runs (98 to 103 atoms): 1,033 to 1,671 s each on 16 vCPUs (AMD EPYC).", "HSE06 levels in VASP, 4 runs (98 to 103 atoms): 181 to 297 s each on 16 vCPUs (AMD EPYC, Intel Xeon).", "r²SCAN optical spectrum in VASP, 4 runs (98 to 103 atoms): 629 to 1,316 s each on 16 vCPUs (AMD EPYC, Intel Xeon)."]}